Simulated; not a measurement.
{"material": "amorphous La₀.₇Al₀.₃O₁.₅ on GaN", "family": "amorphous insulators on GaN and silicon carbide", "design": {"channel": "GaN", "host": "La", "guest": "Al", "share": 0.3, "nitrogen": 0}, "what": "one periodic stack of amorphous La₀.₇Al₀.₃O₁.₅ and GaN(0001), with two interfaces", "formula": "Al12Ga120La28H18N120O69", "method": "Quenched from the melt with the learned potential PET-MAD, and partly relaxed in r²SCAN with the channel's inner planes held. The barriers use this stack's line-up, HSE06 edges for the channel, and dielectric-dependent PBE0 edges for the vibrating glass. The channel is two mirrored halves, whose backs are capped with hydrogen and face each other across a gap.", "check_against_measurements": {"summary": "Barriers for holes were compared with 18 photoemission values from three groups, mostly of simple oxides on GaN. A change of insulator within one group's values was 0.63 eV off, against 1.03 eV for predicting no change, but among the metal oxides alone it was hardly better than predicting no change. Barriers for electrons failed the same check (1.6 eV off, no better than no change), and oxynitrides, the interface's own dipole and the other properties are unchecked.", "properties": {"barrier for holes": {"bar": "missed, with an error in a change of 0.63 eV, where 0.5 was allowed and predicting no change gives 1.03", "least_change_taken_as_resolved": "0.65 eV"}}, "failed": {"barrier for electrons": "an error in a change of 1.63 eV, against a bar of 0.50 and 1.60 for predicting no change"}}, "known_limit": "Against 12 measured cases on GaN and SiC, ten of this method's conduction edges were within about 0.8 eV, as often high as low. MgO's was about 3 eV too low, and that of an oxide of Al and Ti 1.5 eV too high. So a change in the barrier for electrons between insulators was no better than predicting none.", "caveats": ["By our own rule, a cell is partly crystallised if its cations' strongest Bragg peak is over half a perfect crystal's. Glassy ones have 0.15 to 0.4 of it, and some lie between.", "The hybrid's gaps of these glasses can miss those of real films by about 2 eV either way. Silica's is 9.9 eV against a measured 8.9 (Afanas'ev and Stesmans, 2000), and MgO's barriers on GaN are 2.3 eV for holes and 0.1 for electrons, against a measured 1.2 and 2.8 (Supardan and colleagues, 2019)."], "against_photoemission": "This very pair wasn't compared. In the check's La₂O₃ on GaN, the barrier for holes is 0.97 eV below one group's measured value. This design may miss by another amount.", "quench_ps": 13.8, "partly_crystallised": false, "strongest_bragg_peak_of_the_cations": 0.313, "barriers_ev": {"electrons": 1.488, "holes": 0.867}, "r2scan_gap_at_one_k_point_ev": 2.296, "largest_force_left_ev_angstrom": 0.103, "structure_from_learned_potential": {"lattice_angstrom": [[9.567, 5.524, 0.0], [-9.567, 5.524, 0.0], [0.0, 0.0, 46.218]], "sites_fractional": [["Ga", 0.9975, 0.4968, 0.6058], ["Ga", 0.1646, 0.8291, 0.6056], ["Ga", 0.0053, 0.9976, 0.6052], ["Ga", 0.1702, 0.3357, 0.6085], ["Ga", 0.3274, 0.6655, 0.6047], ["Ga", 0.3314, 0.1623, 0.6079], ["Ga", 0.5068, 0.4971, 0.6063], ["Ga", 0.6603, 0.8214, 0.6079], ["Ga", 0.5097, 0.9968, 0.6089], ["Ga", 0.6713, 0.33, 0.6062], ["Ga", 0.8358, 0.6635, 0.6047], ["Ga", 0.8356, 0.1736, 0.6065], ["N", 0.1618, 0.6631, 0.5914], ["N", 0.3377, 0.9962, 0.5952], ["N", 0.1684, 0.1684, 0.5933], ["N", 0.3384, 0.5006, 0.5939], ["N", 0.4997, 0.8279, 0.593], ["N", 0.5004, 0.327, 0.5937], ["N", 0.6694, 0.6643, 0.592], ["N", 0.8315, 0.9971, 0.5962], ["N", 0.6672, 0.163, 0.5921], ["N", 0.8333, 0.4974, 0.5918], ["N", 0.001, 0.8315, 0.5913], ["N", 0.0054, 0.3346, 0.5926], ["Ga", 0.1656, 0.6661, 0.5499], ["Ga", 0.3347, 0.9998, 0.5517], ["Ga", 0.1675, 0.1678, 0.551], ["Ga", 0.3339, 0.4997, 0.5512], ["Ga", 0.5003, 0.8332, 0.5508], ["Ga", 0.5001, 0.3323, 0.5511], ["Ga", 0.6668, 0.6666, 0.5503], ["Ga", 0.8326, 0.9995, 0.5517], ["Ga", 0.6664, 0.166, 0.5505], ["Ga", 0.8334, 0.4995, 0.5501], ["Ga", 0.0002, 0.8329, 0.5498], ["Ga", 0.0012, 0.3337, 0.5507], ["N", 0.0, 0.5, 0.537], ["N", 0.1667, 0.8333, 0.537], ["N", 0.0, 0.0, 0.537], ["N", 0.1667, 0.3333, 0.537], ["N", 0.3333, 0.6667, 0.537], ["N", 0.3333, 0.1667, 0.537], ["N", 0.5, 0.5, 0.537], ["N", 0.6667, 0.8333, 0.537], ["N", 0.5, 0.0, 0.537], ["N", 0.6667, 0.3333, 0.537], ["N", 0.8333, 0.6667, 0.537], ["N", 0.8333, 0.1667, 0.537], ["Ga", 0.0, 0.5, 0.4947], ["Ga", 0.1667, 0.8333, 0.4947], ["Ga", 0.0, 0.0, 0.4947], ["Ga", 0.1667, 0.3333, 0.4947], ["Ga", 0.3333, 0.6667, 0.4947], ["Ga", 0.3333, 0.1667, 0.4947], ["Ga", 0.5, 0.5, 0.4947], ["Ga", 0.6667, 0.8333, 0.4947], ["Ga", 0.5, 0.0, 0.4947], ["Ga", 0.6667, 0.3333, 0.4947], ["Ga", 0.8333, 0.6667, 0.4947], ["Ga", 0.8333, 0.1667, 0.4947], ["N", 0.1667, 0.6667, 0.4808], ["N", 0.3333, 1.0, 0.4808], ["N", 0.1667, 0.1667, 0.4808], ["N", 0.3333, 0.5, 0.4808], ["N", 0.5, 0.8333, 0.4808], ["N", 0.5, 0.3333, 0.4808], ["N", 0.6667, 0.6667, 0.4808], ["N", 0.8333, 1.0, 0.4808], ["N", 0.6667, 0.1667, 0.4808], ["N", 0.8333, 0.5, 0.4808], ["N", 0.0, 0.8333, 0.4808], ["N", 1.0, 0.3333, 0.4808], ["Ga", 0.1667, 0.6667, 0.4385], ["Ga", 0.3333, 1.0, 0.4385], ["Ga", 0.1667, 0.1667, 0.4385], ["Ga", 0.3333, 0.5, 0.4385], ["Ga", 0.5, 0.8333, 0.4385], ["Ga", 0.5, 0.3333, 0.4385], ["Ga", 0.6667, 0.6667, 0.4385], ["Ga", 0.8333, 1.0, 0.4385], ["Ga", 0.6667, 0.1667, 0.4385], ["Ga", 0.8333, 0.5, 0.4385], ["Ga", 0.0, 0.8333, 0.4385], ["Ga", 1.0, 0.3333, 0.4385], ["N", 0.0, 0.5, 0.4246], ["N", 0.1667, 0.8333, 0.4246], ["N", 0.0, 0.0, 0.4246], ["N", 0.1667, 0.3333, 0.4246], ["N", 0.3333, 0.6667, 0.4246], ["N", 0.3333, 0.1667, 0.4246], ["N", 0.5, 0.5, 0.4246], ["N", 0.6667, 0.8333, 0.4246], ["N", 0.5, 0.0, 0.4246], ["N", 0.6667, 0.3333, 0.4246], ["N", 0.8333, 0.6667, 0.4246], ["N", 0.8333, 0.1667, 0.4246], ["Ga", 0.0, 0.5, 0.3823], ["Ga", 0.1667, 0.8333, 0.3823], ["Ga", 0.0, 0.0, 0.3823], ["Ga", 0.1667, 0.3333, 0.3823], ["Ga", 0.3333, 0.6667, 0.3823], ["Ga", 0.3333, 0.1667, 0.3823], ["Ga", 0.5, 0.5, 0.3823], ["Ga", 0.6667, 0.8333, 0.3823], ["Ga", 0.5, 0.0, 0.3823], ["Ga", 0.6667, 0.3333, 0.3823], ["Ga", 0.8333, 0.6667, 0.3823], ["Ga", 0.8333, 0.1667, 0.3823], ["N", 0.1667, 0.6667, 0.3684], ["N", 0.3333, 1.0, 0.3684], ["N", 0.1667, 0.1667, 0.3684], ["N", 0.3333, 0.5, 0.3684], ["N", 0.5, 0.8333, 0.3684], ["N", 0.5, 0.3333, 0.3684], ["N", 0.6667, 0.6667, 0.3684], ["N", 0.8333, 1.0, 0.3684], ["N", 0.6667, 0.1667, 0.3684], ["N", 0.8333, 0.5, 0.3684], ["N", 0.0, 0.8333, 0.3684], ["N", 1.0, 0.3333, 0.3684], ["H", 0.3333, 1.0, 0.3464], ["H", 0.1667, 0.1667, 0.3464], ["H", 0.3333, 0.5, 0.3464], ["H", 0.5, 0.8333, 0.3464], ["H", 0.6667, 0.6667, 0.3464], ["H", 0.6667, 0.1667, 0.3464], ["H", 0.8333, 0.5, 0.3464], ["H", 0.0, 0.8333, 0.3464], ["H", 1.0, 0.3333, 0.3464], ["Ga", 0.9957, 0.4949, 0.9975], ["Ga", 0.1631, 0.8338, 0.0097], ["Ga", 0.0008, 0.0044, 0.9985], ["Ga", 0.1662, 0.3351, 0.0069], ["Ga", 0.3324, 0.6773, 0.9972], ["Ga", 0.3281, 0.1657, 0.9981], ["Ga", 0.5062, 0.4987, 0.999], ["Ga", 0.6577, 0.8274, 0.0008], ["Ga", 0.4966, 0.0127, 0.0031], ["Ga", 0.6795, 0.3361, 0.0011], ["Ga", 0.8383, 0.6698, 0.9967], ["Ga", 0.8202, 0.1507, 0.9993], ["N", 0.1624, 0.6639, 0.0135], ["N", 0.3251, 0.0031, 0.0163], ["N", 0.1652, 0.1682, 0.0147], ["N", 0.3356, 0.5063, 0.0114], ["N", 0.4949, 0.8393, 0.014], ["N", 0.5021, 0.3291, 0.0127], ["N", 0.6694, 0.6645, 0.0135], ["N", 0.8303, 0.9923, 0.014], ["N", 0.6694, 0.1683, 0.0161], ["N", 0.8405, 0.5079, 0.0139], ["N", 0.998, 0.8379, 0.0143], ["N", 0.9931, 0.3268, 0.0124], ["Ga", 0.1662, 0.6638, 0.0567], ["Ga", 0.3342, 0.0024, 0.0581], ["Ga", 0.1665, 0.1648, 0.0569], ["Ga", 0.3361, 0.5028, 0.0561], ["Ga", 0.4997, 0.8342, 0.0561], ["Ga", 0.5006, 0.3325, 0.0554], ["Ga", 0.6679, 0.6664, 0.0556], ["Ga", 0.8329, 0.9991, 0.0559], ["Ga", 0.6678, 0.1675, 0.0572], ["Ga", 0.8345, 0.502, 0.0558], ["Ga", 0.9965, 0.8335, 0.0569], ["Ga", 0.9967, 0.3321, 0.0562], ["N", 0.0, 0.5, 0.07], ["N", 0.1667, 0.8333, 0.07], ["N", 0.0, 0.0, 0.07], ["N", 0.1667, 0.3333, 0.07], ["N", 0.3333, 0.6667, 0.07], ["N", 0.3333, 0.1667, 0.07], ["N", 0.5, 0.5, 0.07], ["N", 0.6667, 0.8333, 0.07], ["N", 0.5, 0.0, 0.07], ["N", 0.6667, 0.3333, 0.07], ["N", 0.8333, 0.6667, 0.07], ["N", 0.8333, 0.1667, 0.07], ["Ga", 0.0, 0.5, 0.1124], ["Ga", 0.1667, 0.8333, 0.1124], ["Ga", 0.0, 0.0, 0.1124], ["Ga", 0.1667, 0.3333, 0.1124], ["Ga", 0.3333, 0.6667, 0.1124], ["Ga", 0.3333, 0.1667, 0.1124], ["Ga", 0.5, 0.5, 0.1124], ["Ga", 0.6667, 0.8333, 0.1124], ["Ga", 0.5, 0.0, 0.1124], ["Ga", 0.6667, 0.3333, 0.1124], ["Ga", 0.8333, 0.6667, 0.1124], ["Ga", 0.8333, 0.1667, 0.1124], ["N", 0.1667, 0.6667, 0.1262], ["N", 0.3333, 1.0, 0.1262], ["N", 0.1667, 0.1667, 0.1262], ["N", 0.3333, 0.5, 0.1262], ["N", 0.5, 0.8333, 0.1262], ["N", 0.5, 0.3333, 0.1262], ["N", 0.6667, 0.6667, 0.1262], ["N", 0.8333, 1.0, 0.1262], ["N", 0.6667, 0.1667, 0.1262], ["N", 0.8333, 0.5, 0.1262], ["N", 0.0, 0.8333, 0.1262], ["N", 1.0, 0.3333, 0.1262], ["Ga", 0.1667, 0.6667, 0.1686], ["Ga", 0.3333, 1.0, 0.1686], ["Ga", 0.1667, 0.1667, 0.1686], ["Ga", 0.3333, 0.5, 0.1686], ["Ga", 0.5, 0.8333, 0.1686], ["Ga", 0.5, 0.3333, 0.1686], ["Ga", 0.6667, 0.6667, 0.1686], ["Ga", 0.8333, 1.0, 0.1686], ["Ga", 0.6667, 0.1667, 0.1686], ["Ga", 0.8333, 0.5, 0.1686], ["Ga", 0.0, 0.8333, 0.1686], ["Ga", 1.0, 0.3333, 0.1686], ["N", 0.0, 0.5, 0.1824], ["N", 0.1667, 0.8333, 0.1824], ["N", 0.0, 0.0, 0.1824], ["N", 0.1667, 0.3333, 0.1824], ["N", 0.3333, 0.6667, 0.1824], ["N", 0.3333, 0.1667, 0.1824], ["N", 0.5, 0.5, 0.1824], ["N", 0.6667, 0.8333, 0.1824], ["N", 0.5, 0.0, 0.1824], ["N", 0.6667, 0.3333, 0.1824], ["N", 0.8333, 0.6667, 0.1824], ["N", 0.8333, 0.1667, 0.1824], ["Ga", 0.0, 0.5, 0.2248], ["Ga", 0.1667, 0.8333, 0.2248], ["Ga", 0.0, 0.0, 0.2248], ["Ga", 0.1667, 0.3333, 0.2248], ["Ga", 0.3333, 0.6667, 0.2248], ["Ga", 0.3333, 0.1667, 0.2248], ["Ga", 0.5, 0.5, 0.2248], ["Ga", 0.6667, 0.8333, 0.2248], ["Ga", 0.5, 0.0, 0.2248], ["Ga", 0.6667, 0.3333, 0.2248], ["Ga", 0.8333, 0.6667, 0.2248], ["Ga", 0.8333, 0.1667, 0.2248], ["N", 0.1667, 0.6667, 0.2386], ["N", 0.3333, 1.0, 0.2386], ["N", 0.1667, 0.1667, 0.2386], ["N", 0.3333, 0.5, 0.2386], ["N", 0.5, 0.8333, 0.2386], ["N", 0.5, 0.3333, 0.2386], ["N", 0.6667, 0.6667, 0.2386], ["N", 0.8333, 1.0, 0.2386], ["N", 0.6667, 0.1667, 0.2386], ["N", 0.8333, 0.5, 0.2386], ["N", 0.0, 0.8333, 0.2386], ["N", 1.0, 0.3333, 0.2386], ["H", 0.3333, 1.0, 0.2607], ["H", 0.1667, 0.1667, 0.2607], ["H", 0.3333, 0.5, 0.2607], ["H", 0.5, 0.8333, 0.2607], ["H", 0.6667, 0.6667, 0.2607], ["H", 0.6667, 0.1667, 0.2607], ["H", 0.8333, 0.5, 0.2607], ["H", 0.0, 0.8333, 0.2607], ["H", 1.0, 0.3333, 0.2607], ["O", 0.7776, 0.1015, 0.961], ["La", 0.1002, 0.49, 0.7331], ["O", 0.6147, 0.7919, 0.9624], ["O", 0.623, 0.1613, 0.9124], ["O", 0.8538, 0.7509, 0.7645], ["O", 0.956, 0.8065, 0.8339], ["O", 0.0221, 0.4913, 0.9581], ["La", 0.0308, 0.7151, 0.7912], ["Al", 0.959, 0.1521, 0.7687], ["O", 0.7006, 0.3274, 0.645], ["La", 0.612, 0.4054, 0.8009], ["La", 0.015, 0.9584, 0.733], ["La", 0.7898, 0.8564, 0.8021], ["O", 0.7646, 0.1747, 0.8569], ["O", 0.8595, 0.5077, 0.821], ["O", 0.3005, 0.5899, 0.861], ["O", 0.8269, 0.9881, 0.7553], ["O", 0.0233, 0.9802, 0.6449], ["O", 0.4451, 0.8061, 0.6977], ["O", 0.8425, 0.6734, 0.6449], ["O", 0.301, 0.1864, 0.9596], ["Al", 0.9923, 0.8225, 0.6629], ["O", 0.5602, 0.8112, 0.792], ["La", 0.4417, 0.954, 0.7995], ["O", 0.5128, 0.4854, 0.9596], ["O", 0.2247, 0.3858, 0.9078], ["O", 0.0598, 0.1362, 0.6889], ["La", 0.161, 0.1519, 0.9179], ["La", 0.7912, 0.5752, 0.7261], ["O", 0.6012, 0.3796, 0.7484], ["La", 0.2958, 0.9039, 0.7176], ["O", 0.3811, 0.3613, 0.7923], ["La", 0.8323, 0.0105, 0.6666], ["O", 0.6524, 0.2082, 0.7946], ["O", 0.7652, 0.3786, 0.6986], ["O", 0.1955, 0.3622, 0.6479], ["O", 0.8892, 0.7069, 0.9583], ["La", 0.8111, 0.5812, 0.8661], ["La", 0.2241, 0.7508, 0.8616], ["Al", 0.4648, 0.3811, 0.8727], ["Al", 0.2101, 0.4092, 0.8704], ["O", 0.17, 0.9055, 0.7579], ["O", 0.8647, 0.2107, 0.6458], ["O", 0.5571, 0.5455, 0.8893], ["O", 0.5975, 0.5707, 0.6979], ["O", 0.4021, 0.2351, 0.896], ["O", 0.8918, 0.7929, 0.893], ["La", 0.3529, 0.3483, 0.7409], ["La", 0.5281, 0.3044, 0.6765], ["O", 0.9924, 0.5007, 0.6466], ["O", 0.1106, 0.0618, 0.8683], ["La", 0.4238, 0.5813, 0.931], ["O", 0.4701, 0.0652, 0.967], ["O", 0.6561, 0.784, 0.6486], ["O", 0.7017, 0.0204, 0.7038], ["La", 0.529, 0.1251, 0.8672], ["La", 0.0844, 0.6975, 0.9348], ["Al", 0.1377, 0.6533, 0.6602], ["La", 0.859, 0.2807, 0.9308], ["O", 0.2456, 0.4231, 0.7044], ["O", 0.3218, 0.1608, 0.6477], ["O", 0.9597, 0.1197, 0.8058], ["O", 0.0075, 0.5969, 0.89], ["La", 0.2037, 0.161, 0.8219], ["O", 0.2899, 0.6712, 0.6438], ["O", 0.1415, 0.6628, 0.6979], ["La", 0.4006, 0.5886, 0.6722], ["O", 0.0102, 0.0214, 0.9591], ["O", 0.917, 0.1134, 0.9057], ["O", 0.1204, 0.1808, 0.7559], ["O", 0.1243, 0.9261, 0.6903], ["O", 0.5019, 0.0913, 0.6969], ["La", 0.878, 0.3045, 0.8161], ["O", 0.1218, 0.7909, 0.645], ["O", 0.4692, 0.8949, 0.8499], ["O", 0.0427, 0.2951, 0.8561], ["Al", 0.5504, 0.9763, 0.6822], ["O", 0.976, 0.3402, 0.6932], ["La", 0.5244, 0.2824, 0.9407], ["O", 0.9216, 0.2852, 0.7627], ["Al", 0.1076, 0.3095, 0.681], ["O", 0.6213, 0.6273, 0.8224], ["O", 0.5427, 0.5077, 0.6458], ["O", 0.8518, 0.7912, 0.6901], ["Al", 0.8923, 0.1313, 0.8686], ["O", 0.313, 0.185, 0.7051], ["Al", 0.9555, 0.9079, 0.8638], ["La", 0.6884, 0.2029, 0.7385], ["O", 0.2929, 0.8518, 0.9061], ["O", 0.3415, 0.0607, 0.827], ["Al", 0.8549, 0.3514, 0.6665], ["O", 0.5923, 0.3616, 0.8526], ["O", 0.3228, 0.3621, 0.8516], ["O", 0.5854, 0.8048, 0.9074], ["O", 0.5706, 0.9884, 0.6454], ["Al", 0.1915, 0.0984, 0.6751], ["La", 0.5813, 0.821, 0.7394], ["La", 0.383, 0.5798, 0.8038], ["O", 0.3567, 0.5748, 0.7551], ["Al", 0.6982, 0.6606, 0.665], ["O", 0.4982, 0.969, 0.7505], ["La", 0.5727, 0.7582, 0.862], ["La", 0.8127, 0.8691, 0.9342], ["O", 0.7313, 0.3468, 0.9629], ["La", 0.5079, 0.9319, 0.9363], ["O", 0.3206, 0.7029, 0.9579], ["O", 0.8248, 0.9532, 0.8548], ["O", 0.9567, 0.5587, 0.7544], ["O", 0.2394, 0.7177, 0.8073]]}, "structure_after_r2scan": {"lattice_angstrom": [[9.567, 5.524, 0.0], [-9.567, 5.524, 0.0], [0.0, 0.0, 46.218]], "sites_fractional": [["Ga", 0.9966, 0.4977, 0.606], ["Ga", 0.1635, 0.8303, 0.6057], ["Ga", 0.0043, 0.9985, 0.6054], ["Ga", 0.1691, 0.3368, 0.6087], ["Ga", 0.3266, 0.6667, 0.6046], ["Ga", 0.3301, 0.1631, 0.6082], ["Ga", 0.5058, 0.4982, 0.6066], ["Ga", 0.6593, 0.8224, 0.6078], ["Ga", 0.5091, 0.9978, 0.6088], ["Ga", 0.6698, 0.3305, 0.6064], ["Ga", 0.8347, 0.6642, 0.605], ["Ga", 0.835, 0.1752, 0.6068], ["N", 0.1606, 0.6642, 0.5913], ["N", 0.3369, 0.9972, 0.5952], ["N", 0.1675, 0.1693, 0.5933], ["N", 0.3375, 0.5016, 0.594], ["N", 0.499, 0.8289, 0.5928], ["N", 0.4993, 0.328, 0.5938], ["N", 0.6687, 0.6651, 0.592], ["N", 0.8308, 0.9985, 0.5961], ["N", 0.667, 0.1644, 0.5921], ["N", 0.8324, 0.4981, 0.592], ["N", 0.0, 0.8324, 0.5914], ["N", 0.0047, 0.336, 0.5926], ["Ga", 0.1653, 0.6662, 0.55], ["Ga", 0.3347, 1.0, 0.5519], ["Ga", 0.1674, 0.168, 0.5512], ["Ga", 0.3339, 0.4998, 0.5514], ["Ga", 0.5003, 0.8333, 0.5509], ["Ga", 0.5, 0.3324, 0.5514], ["Ga", 0.6668, 0.6666, 0.5505], ["Ga", 0.8324, 0.9998, 0.5519], ["Ga", 0.6664, 0.1662, 0.5507], ["Ga", 0.8333, 0.4996, 0.5504], ["Ga", 1.0, 0.8329, 0.55], ["Ga", 0.0012, 0.334, 0.5509], ["N", 0.0, 0.5, 0.537], ["N", 0.1667, 0.8333, 0.537], ["N", 0.0, 0.0, 0.537], ["N", 0.1667, 0.3333, 0.537], ["N", 0.3333, 0.6667, 0.537], ["N", 0.3333, 0.1667, 0.537], ["N", 0.5, 0.5, 0.537], ["N", 0.6667, 0.8333, 0.537], ["N", 0.5, 0.0, 0.537], ["N", 0.6667, 0.3333, 0.537], ["N", 0.8333, 0.6667, 0.537], ["N", 0.8333, 0.1667, 0.537], ["Ga", 0.0, 0.5, 0.4947], ["Ga", 0.1667, 0.8333, 0.4947], ["Ga", 0.0, 0.0, 0.4947], ["Ga", 0.1667, 0.3333, 0.4947], ["Ga", 0.3333, 0.6667, 0.4947], ["Ga", 0.3333, 0.1667, 0.4947], ["Ga", 0.5, 0.5, 0.4947], ["Ga", 0.6667, 0.8333, 0.4947], ["Ga", 0.5, 0.0, 0.4947], ["Ga", 0.6667, 0.3333, 0.4947], ["Ga", 0.8333, 0.6667, 0.4947], ["Ga", 0.8333, 0.1667, 0.4947], ["N", 0.1667, 0.6667, 0.4808], ["N", 0.3333, 1.0, 0.4808], ["N", 0.1667, 0.1667, 0.4808], ["N", 0.3333, 0.5, 0.4808], ["N", 0.5, 0.8333, 0.4808], ["N", 0.5, 0.3333, 0.4808], ["N", 0.6667, 0.6667, 0.4808], ["N", 0.8333, 1.0, 0.4808], ["N", 0.6667, 0.1667, 0.4808], ["N", 0.8333, 0.5, 0.4808], ["N", 0.0, 0.8333, 0.4808], ["N", 1.0, 0.3333, 0.4808], ["Ga", 0.1667, 0.6667, 0.4385], ["Ga", 0.3333, 1.0, 0.4385], ["Ga", 0.1667, 0.1667, 0.4385], ["Ga", 0.3333, 0.5, 0.4385], ["Ga", 0.5, 0.8333, 0.4385], ["Ga", 0.5, 0.3333, 0.4385], ["Ga", 0.6667, 0.6667, 0.4385], ["Ga", 0.8333, 1.0, 0.4385], ["Ga", 0.6667, 0.1667, 0.4385], ["Ga", 0.8333, 0.5, 0.4385], ["Ga", 0.0, 0.8333, 0.4385], ["Ga", 1.0, 0.3333, 0.4385], ["N", 0.0, 0.5, 0.4246], ["N", 0.1667, 0.8333, 0.4246], ["N", 0.0, 0.0, 0.4246], ["N", 0.1667, 0.3333, 0.4246], ["N", 0.3333, 0.6667, 0.4246], ["N", 0.3333, 0.1667, 0.4246], ["N", 0.5, 0.5, 0.4246], ["N", 0.6667, 0.8333, 0.4246], ["N", 0.5, 0.0, 0.4246], ["N", 0.6667, 0.3333, 0.4246], ["N", 0.8333, 0.6667, 0.4246], ["N", 0.8333, 0.1667, 0.4246], ["Ga", 0.0, 0.5, 0.3823], ["Ga", 0.1667, 0.8333, 0.3823], ["Ga", 0.0, 0.0, 0.3823], ["Ga", 0.1667, 0.3333, 0.3823], ["Ga", 0.3333, 0.6667, 0.3823], ["Ga", 0.3333, 0.1667, 0.3823], ["Ga", 0.5, 0.5, 0.3823], ["Ga", 0.6667, 0.8333, 0.3823], ["Ga", 0.5, 0.0, 0.3823], ["Ga", 0.6667, 0.3333, 0.3823], ["Ga", 0.8333, 0.6667, 0.3823], ["Ga", 0.8333, 0.1667, 0.3823], ["N", 0.1667, 0.6667, 0.3684], ["N", 0.3333, 1.0, 0.3684], ["N", 0.1667, 0.1667, 0.3684], ["N", 0.3333, 0.5, 0.3684], ["N", 0.5, 0.8333, 0.3684], ["N", 0.5, 0.3333, 0.3684], ["N", 0.6667, 0.6667, 0.3684], ["N", 0.8333, 1.0, 0.3684], ["N", 0.6667, 0.1667, 0.3684], ["N", 0.8333, 0.5, 0.3684], ["N", 0.0, 0.8333, 0.3684], ["N", 1.0, 0.3333, 0.3684], ["H", 0.3333, 1.0, 0.3464], ["H", 0.1667, 0.1667, 0.3464], ["H", 0.3333, 0.5, 0.3464], ["H", 0.5, 0.8333, 0.3464], ["H", 0.6667, 0.6667, 0.3464], ["H", 0.6667, 0.1667, 0.3464], ["H", 0.8333, 0.5, 0.3464], ["H", 0.0, 0.8333, 0.3464], ["H", 1.0, 0.3333, 0.3464], ["Ga", 0.9973, 0.5014, 0.9962], ["Ga", 0.1656, 0.8344, 0.0088], ["Ga", 0.0017, 0.0039, 0.9976], ["Ga", 0.1666, 0.336, 0.0067], ["Ga", 0.3342, 0.6769, 0.9976], ["Ga", 0.3278, 0.1657, 0.9985], ["Ga", 0.5048, 0.4981, 0.9996], ["Ga", 0.6581, 0.8288, 0.0005], ["Ga", 0.5007, 0.0115, 0.0026], ["Ga", 0.6802, 0.3369, 0.0011], ["Ga", 0.8315, 0.6709, 0.9973], ["Ga", 0.8277, 0.1569, 0.9992], ["N", 0.1644, 0.665, 0.0136], ["N", 0.3281, 0.0037, 0.0159], ["N", 0.1647, 0.1685, 0.0146], ["N", 0.3358, 0.506, 0.0123], ["N", 0.4961, 0.8395, 0.0144], ["N", 0.5023, 0.3286, 0.013], ["N", 0.6656, 0.6651, 0.0142], ["N", 0.8321, 0.9938, 0.0137], ["N", 0.6727, 0.1692, 0.0158], ["N", 0.8403, 0.5102, 0.0138], ["N", 0.9993, 0.8375, 0.0137], ["N", 0.9965, 0.3334, 0.0125], ["Ga", 0.1662, 0.6638, 0.0563], ["Ga", 0.3344, 0.0023, 0.0576], ["Ga", 0.1662, 0.1648, 0.0566], ["Ga", 0.336, 0.5028, 0.056], ["Ga", 0.4999, 0.8342, 0.056], ["Ga", 0.5007, 0.3325, 0.0553], ["Ga", 0.6673, 0.6666, 0.0558], ["Ga", 0.833, 0.999, 0.0555], ["Ga", 0.668, 0.1675, 0.0568], ["Ga", 0.8347, 0.5024, 0.0555], ["Ga", 0.9969, 0.8336, 0.0563], ["Ga", 0.997, 0.3331, 0.0558], ["N", 0.0, 0.5, 0.07], ["N", 0.1667, 0.8333, 0.07], ["N", 0.0, 0.0, 0.07], ["N", 0.1667, 0.3333, 0.07], ["N", 0.3333, 0.6667, 0.07], ["N", 0.3333, 0.1667, 0.07], ["N", 0.5, 0.5, 0.07], ["N", 0.6667, 0.8333, 0.07], ["N", 0.5, 0.0, 0.07], ["N", 0.6667, 0.3333, 0.07], ["N", 0.8333, 0.6667, 0.07], ["N", 0.8333, 0.1667, 0.07], ["Ga", 0.0, 0.5, 0.1124], ["Ga", 0.1667, 0.8333, 0.1124], ["Ga", 0.0, 0.0, 0.1124], ["Ga", 0.1667, 0.3333, 0.1124], ["Ga", 0.3333, 0.6667, 0.1124], ["Ga", 0.3333, 0.1667, 0.1124], ["Ga", 0.5, 0.5, 0.1124], ["Ga", 0.6667, 0.8333, 0.1124], ["Ga", 0.5, 0.0, 0.1124], ["Ga", 0.6667, 0.3333, 0.1124], ["Ga", 0.8333, 0.6667, 0.1124], ["Ga", 0.8333, 0.1667, 0.1124], ["N", 0.1667, 0.6667, 0.1262], ["N", 0.3333, 1.0, 0.1262], ["N", 0.1667, 0.1667, 0.1262], ["N", 0.3333, 0.5, 0.1262], ["N", 0.5, 0.8333, 0.1262], ["N", 0.5, 0.3333, 0.1262], ["N", 0.6667, 0.6667, 0.1262], ["N", 0.8333, 1.0, 0.1262], ["N", 0.6667, 0.1667, 0.1262], ["N", 0.8333, 0.5, 0.1262], ["N", 0.0, 0.8333, 0.1262], ["N", 1.0, 0.3333, 0.1262], ["Ga", 0.1667, 0.6667, 0.1686], ["Ga", 0.3333, 1.0, 0.1686], ["Ga", 0.1667, 0.1667, 0.1686], ["Ga", 0.3333, 0.5, 0.1686], ["Ga", 0.5, 0.8333, 0.1686], ["Ga", 0.5, 0.3333, 0.1686], ["Ga", 0.6667, 0.6667, 0.1686], ["Ga", 0.8333, 1.0, 0.1686], ["Ga", 0.6667, 0.1667, 0.1686], ["Ga", 0.8333, 0.5, 0.1686], ["Ga", 0.0, 0.8333, 0.1686], ["Ga", 1.0, 0.3333, 0.1686], ["N", 0.0, 0.5, 0.1824], ["N", 0.1667, 0.8333, 0.1824], ["N", 0.0, 0.0, 0.1824], ["N", 0.1667, 0.3333, 0.1824], ["N", 0.3333, 0.6667, 0.1824], ["N", 0.3333, 0.1667, 0.1824], ["N", 0.5, 0.5, 0.1824], ["N", 0.6667, 0.8333, 0.1824], ["N", 0.5, 0.0, 0.1824], ["N", 0.6667, 0.3333, 0.1824], ["N", 0.8333, 0.6667, 0.1824], ["N", 0.8333, 0.1667, 0.1824], ["Ga", 0.0, 0.5, 0.2248], ["Ga", 0.1667, 0.8333, 0.2248], ["Ga", 0.0, 0.0, 0.2248], ["Ga", 0.1667, 0.3333, 0.2248], ["Ga", 0.3333, 0.6667, 0.2248], ["Ga", 0.3333, 0.1667, 0.2248], ["Ga", 0.5, 0.5, 0.2248], ["Ga", 0.6667, 0.8333, 0.2248], ["Ga", 0.5, 0.0, 0.2248], ["Ga", 0.6667, 0.3333, 0.2248], ["Ga", 0.8333, 0.6667, 0.2248], ["Ga", 0.8333, 0.1667, 0.2248], ["N", 0.1667, 0.6667, 0.2386], ["N", 0.3333, 1.0, 0.2386], ["N", 0.1667, 0.1667, 0.2386], ["N", 0.3333, 0.5, 0.2386], ["N", 0.5, 0.8333, 0.2386], ["N", 0.5, 0.3333, 0.2386], ["N", 0.6667, 0.6667, 0.2386], ["N", 0.8333, 1.0, 0.2386], ["N", 0.6667, 0.1667, 0.2386], ["N", 0.8333, 0.5, 0.2386], ["N", 0.0, 0.8333, 0.2386], ["N", 1.0, 0.3333, 0.2386], ["H", 0.3333, 1.0, 0.2607], ["H", 0.1667, 0.1667, 0.2607], ["H", 0.3333, 0.5, 0.2607], ["H", 0.5, 0.8333, 0.2607], ["H", 0.6667, 0.6667, 0.2607], ["H", 0.6667, 0.1667, 0.2607], ["H", 0.8333, 0.5, 0.2607], ["H", 0.0, 0.8333, 0.2607], ["H", 1.0, 0.3333, 0.2607], ["O", 0.8156, 0.1253, 0.9606], ["La", 0.1002, 0.4996, 0.7328], ["O", 0.6177, 0.7994, 0.9624], ["O", 0.6142, 0.1597, 0.9119], ["O", 0.8496, 0.7612, 0.7641], ["O", 0.9652, 0.8202, 0.8341], ["O", 0.0112, 0.507, 0.9568], ["La", 0.0199, 0.7174, 0.7903], ["Al", 0.9586, 0.1607, 0.7693], ["O", 0.6971, 0.3279, 0.6452], ["La", 0.5817, 0.3712, 0.8011], ["La", 0.0133, 0.9648, 0.7334], ["La", 0.7884, 0.8677, 0.8027], ["O", 0.7651, 0.1775, 0.8561], ["O", 0.8422, 0.5101, 0.8181], ["O", 0.2971, 0.6001, 0.8628], ["O", 0.8251, 0.0006, 0.7552], ["O", 0.0207, 0.9818, 0.645], ["O", 0.4459, 0.8112, 0.6975], ["O", 0.8395, 0.6755, 0.645], ["O", 0.3005, 0.1773, 0.9599], ["Al", 0.9889, 0.8238, 0.6633], ["O", 0.5569, 0.8255, 0.7937], ["La", 0.4296, 0.9622, 0.7982], ["O", 0.5034, 0.4793, 0.9605], ["O", 0.2302, 0.392, 0.9077], ["O", 0.056, 0.1397, 0.6889], ["La", 0.1633, 0.1565, 0.9174], ["La", 0.7792, 0.5774, 0.7272], ["O", 0.5884, 0.3753, 0.748], ["La", 0.2951, 0.911, 0.7173], ["O", 0.3729, 0.3799, 0.7914], ["La", 0.8288, 0.0113, 0.6664], ["O", 0.6559, 0.2052, 0.7931], ["O", 0.7619, 0.3851, 0.6984], ["O", 0.1915, 0.365, 0.6479], ["O", 0.8549, 0.7094, 0.9588], ["La", 0.7921, 0.5992, 0.8615], ["La", 0.1979, 0.7386, 0.8614], ["Al", 0.4645, 0.3949, 0.8732], ["Al", 0.2123, 0.4184, 0.8708], ["O", 0.1701, 0.9106, 0.7584], ["O", 0.8653, 0.215, 0.646], ["O", 0.5601, 0.5614, 0.8889], ["O", 0.5899, 0.5761, 0.6982], ["O", 0.4036, 0.2482, 0.896], ["O", 0.9157, 0.8164, 0.8956], ["La", 0.3498, 0.3564, 0.7405], ["La", 0.5247, 0.3067, 0.6772], ["O", 0.9904, 0.504, 0.6466], ["O", 0.1202, 0.0779, 0.8668], ["La", 0.434, 0.5893, 0.931], ["O", 0.4783, 0.062, 0.9666], ["O", 0.6538, 0.7857, 0.6483], ["O", 0.701, 0.0275, 0.7033], ["La", 0.5353, 0.1427, 0.8663], ["La", 0.0227, 0.6991, 0.9302], ["Al", 0.137, 0.6571, 0.6599], ["La", 0.8573, 0.2908, 0.9291], ["O", 0.2394, 0.4257, 0.7042], ["O", 0.3182, 0.1624, 0.6478], ["O", 0.9533, 0.1281, 0.8065], ["O", 0.9676, 0.5794, 0.8874], ["La", 0.2009, 0.1813, 0.8201], ["O", 0.2891, 0.675, 0.6434], ["O", 0.1456, 0.6693, 0.6973], ["La", 0.3979, 0.5929, 0.6727], ["O", 0.0159, 0.0183, 0.9584], ["O", 0.9257, 0.1315, 0.9044], ["O", 0.1199, 0.1835, 0.758], ["O", 0.1193, 0.9283, 0.6905], ["O", 0.5001, 0.0949, 0.6962], ["La", 0.8765, 0.3164, 0.8156], ["O", 0.1192, 0.7938, 0.645], ["O", 0.4426, 0.9072, 0.8509], ["O", 0.0479, 0.3072, 0.8548], ["Al", 0.5491, 0.9801, 0.6818], ["O", 0.9704, 0.3434, 0.6938], ["La", 0.5216, 0.2818, 0.9409], ["O", 0.9302, 0.2996, 0.7633], ["Al", 0.1011, 0.3124, 0.6808], ["O", 0.6263, 0.6523, 0.826], ["O", 0.5403, 0.5098, 0.646], ["O", 0.8469, 0.7921, 0.6902], ["Al", 0.8986, 0.1418, 0.8671], ["O", 0.3076, 0.1864, 0.7052], ["Al", 0.9665, 0.921, 0.8645], ["La", 0.6944, 0.2077, 0.7377], ["O", 0.245, 0.8447, 0.9063], ["O", 0.3851, 0.1353, 0.8187], ["Al", 0.8516, 0.3554, 0.6667], ["O", 0.5934, 0.3762, 0.8536], ["O", 0.3277, 0.3793, 0.851], ["O", 0.5766, 0.8222, 0.907], ["O", 0.5712, 0.9908, 0.6451], ["Al", 0.1873, 0.1008, 0.6751], ["La", 0.5778, 0.8272, 0.74], ["La", 0.3834, 0.5932, 0.8037], ["O", 0.3614, 0.5926, 0.7546], ["Al", 0.6951, 0.6631, 0.6653], ["O", 0.4944, 0.9752, 0.7502], ["La", 0.5636, 0.779, 0.8613], ["La", 0.8082, 0.9008, 0.9334], ["O", 0.7267, 0.3485, 0.9629], ["La", 0.4559, 0.9159, 0.9319], ["O", 0.3276, 0.698, 0.9586], ["O", 0.8295, 0.959, 0.856], ["O", 0.9532, 0.567, 0.7525], ["O", 0.2268, 0.7215, 0.8081]]}, "definitions": "The barrier for holes is the channel's valence edge less the insulator's, and that for electrons is the insulator's conduction edge less the channel's. By our own rule, the glass's valence edge passes over one filled level for every 20 anions, which in oxides usually puts it 0.2 to 0.7 eV under the highest, and with nitrogen can put it further. Its conduction edge passes over up to as many empty levels that are spread over fewer than ten atoms.", "run_times": ["r²SCAN and HSE06 on the channel's crystal (4 atoms): 11 s on 16 vCPUs (Intel Xeon).", "melt, quench and vibrations of the glass with PET-MAD, 6 runs (100 atoms): 1,392 to 1,941 s each on 4 vCPUs (AMD EPYC).", "r²SCAN relaxation of the glass in the DFT code, 6 runs (100 atoms): 110 to 1,092 s each on 16 vCPUs (AMD EPYC, Intel Xeon).", "levels of the glass in the DFT code, once with HSE06 and twice with dielectric-dependent PBE0, 6 runs (100 atoms): 223 to 820 s each on 16 vCPUs (AMD EPYC, Intel Xeon).", "melt and quench of the insulator on the channel with PET-MAD, 10 runs (277 atoms): 650 to 2,382 s each on 16 vCPUs (AMD EPYC, Intel Xeon).", "r²SCAN relaxation of the stack in the DFT code, 10 runs (367 atoms): 335 to 1,178 s each on 16 vCPUs (AMD EPYC, Intel Xeon)."]}